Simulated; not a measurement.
{"formula": "NdPt5", "space_group": "P6/mmm", "property": "surface energy and work function", "of": {"face": "(1 0 -1 0)", "terminations": ["Pt, with 2 Pt at 0.78 Å beneath it as cut", "NdPt, with Pt at 1.55 Å beneath it as cut"]}, "method": {"name": "r²SCAN on a slab", "program": "our DFT code", "known_error": "In our r²SCAN tests, work functions were 0.2 eV too low on average and up to 0.7 (37 faces of 16 crystals), and five elements' mean surface energies within 21% of measurement; compounds' are untested."}, "notes": ["The surface stress is rough: in our test on one face of a metal, it went from 0.8 to 1.9 N/m with the mesh and the thickness.", "The cut breaks 29.5 Nd–Pt (3.10 to 3.48 Å) and 21.1 Pt–Pt (2.69 to 3.10 Å) bonds per nm², for the two new faces together.", "The slab's two sides differ, so its energy and stress are their means, and any pair of numbers is in the order of the terminations.", "The slab is bare and stoichiometric. A learned potential (PET-OMat) chose its cut and starting positions, from which r²SCAN relaxed it, with its middle held. A reconstruction may have been missed, and no other thickness was tried.", "The values leave out spin–orbit coupling.", "The remaining notes are on the crystal's structure and ground state.", "Nd is calculated as trivalent, with its 4f electrons held in the core, so their moment and levels are left out. Its PAW file is pslibrary's, regenerated with an added f projector that was set by agreement with VASP.", "The ground state's values with spin–orbit coupling are our DFT code's without it, plus the changes that VASP finds in r²SCAN, since our DFT code can't add it with our PAW files that hold 4f electrons in the core."], "structure": {"cell": {"a": 5.375, "c": 4.415}, "sites": [["Nd", "1a", 0, 0, 0], ["Pt", "2c", "1/3", "2/3", 0], ["Pt", "3g", 0.5, 0, 0.5]], "relaxed_in": "r²SCAN", "starting_structure": "a measured one from the Crystallography Open Database", "slab": {"atoms": 18, "thickness_A": 14.0, "surface_cell": {"a": 4.41, "b": 5.38, "gamma": 90.0}}}, "values": {"mean_surface_energy_J_per_m2": 1.73, "work_function_eV": [5.48, 3.63], "mean_tensile_surface_stress_averaged_over_directions_N_per_m": 0.4, "outer_atoms_move_out_from_slab_middle_A": [{"Pt": -0.41}, {"Pt": 0.06, "Nd": -0.29}]}, "ground_state": {"method": "r²SCAN", "program": "our DFT code", "energy_above_hull_meV_per_atom": 0, "magnetic_order_without_4f_moments": "none"}, "notes_on_the_results": {"notes": ["Another cut of this face gives 1.77 J/m², as the mean of its two sides.", "Another cut of this face gives 1.85 J/m²."]}, "run_times": {"this_property": ["The learned potential PET-OMat, first guess at the structure, which DFT may not use (6 atoms): 11 s on 4 vCPUs (AMD EPYC).", "The learned potential PET-OMat, screening and relaxations of candidate slabs, 4 runs (at most 112 atoms): from 47 s (1 face) to 4.1 min (12 faces) on 16 vCPUs (AMD EPYC), summing to 6.7 min.", "Our DFT code, r²SCAN relaxation in a fixed cell, 7 runs (cell with vacuum): from 31 s (24 atoms, 49 k-points, 4 steps) to 5.6 min (60 atoms, 24 k-points, 6 steps) on 16 vCPUs (Intel Xeon), summing to 18 min.", "Our DFT code, r²SCAN single point, 11 runs: from 23 s (12 atoms, 1,155 k-points) to 4.6 min (60 atoms, 55 k-points, cell with vacuum) on 16 vCPUs, summing to 21 min.", "Our DFT code, r²SCAN single point, 3 runs (6 atoms): from 23 s (1,815 k-points) to 94 s (2,541 k-points) on 4 vCPUs (Intel Xeon), summing to 3.2 min.", "Together these used 12 vCPU-hours.", "These runs were for 7 cuts of its faces together."]}}